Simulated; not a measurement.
{"formula": "TiRuZn4", "space_group": "F-43m", "property": "Mössbauer parameters", "of": {"nucleus": "99Ru"}, "method": {"name": "r²SCAN", "program": "dft", "known_error": "In our tests its isomer shifts missed 11 measured ones by 0.06 mm/s on average, of a range of 1.9."}, "notes": ["The parameters are for atoms at rest. Velocities are for the γ ray of 89.4 keV.", "The isomer shift is against Ru metal, from the density at the nucleus by a straight line that is fitted to the measured shifts of 11 sites. Four of those are complex ions, which we calculated in salts of our own choice.", "The remaining notes are on the crystal's structure and ground state.", "In an intermetallic compound, boride, carbide or silicide of a transition metal, the gap in r²SCAN can be too wide as well as too narrow."], "structure": {"cell": {"a": 6.878}, "sites": [["Ti", "4a", 0, 0, 0], ["Ru", "4c", 0.25, 0.25, 0.25], ["Zn", "16e", 0.6248, 0.6248, 0.6248]], "relaxed_in": "r²SCAN", "starting_structure": "a calculated one from the Alexandria database"}, "values": {"sites": {"Ru": {"isomer_shift_mm_per_s": -0.6, "quadrupole_coupling_mm_per_s": 0}}}, "ground_state": {"method": "r²SCAN", "program": "dft", "energy_above_hull_meV_per_atom": 10, "magnetic_order": "none"}, "notes_on_the_results": {"notes": ["By Löwdin's projections, Ru's d orbitals hold 7.77 electrons. These counts move charge from anions to cations, so they compare only between sites with like neighbours, and to about 0.03 electron."]}, "run_times": {"this_property": ["r²SCAN single point with electric field gradients (6 atoms, 10×10×10 k-mesh): 6 s on 4 vCPUs (AMD EPYC).", "r²SCAN single point (6 atoms, 10×10×10 k-mesh): 10 s on 4 vCPUs (AMD EPYC).", "Together these used 64 vCPU-seconds."]}}